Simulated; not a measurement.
{"formula": "La2Co5B4", "space_group": "C2/m", "property": "plasma frequency and Fermi velocity", "method": {"name": "r²SCAN", "program": "The DFT code and BoltzTraP2 26.3.1", "known_error": "In our tests on 28 metals, its plasma frequencies missed the measured ones by 13% in the median and were mostly too high, most of all in the magnets Fe and FeSn, at 1.7 and 2.6 times the measured."}, "notes": ["BoltzTraP2 interpolated the bands from 409 irreducible k-points. The sums over the Fermi surface are at 300 K, without spin–orbit coupling. The plasma frequency is Drude's, unscreened. All electrons are taken to have one mean free path λ, which isn't calculated. Correlations that make electrons heavier are left out.", "These are the figures of the magnetic order that is given, and can change much with that order.", "The remaining notes are on the crystal's structure and ground state.", "r²SCAN puts the magnetic metals Cr, Fe and Co too low in energy beside many of their compounds, so one that has been made can seem unstable, most of all where that element is among its competing phases.", "r²SCAN can give a metal moments that are too large, or that the real one lacks, and can choose the wrong order."], "caution": "The crystal's structure or ground state is in some doubt; see the notes after the results.", "values": {"plasma_frequency_eV": 2.52, "rms_fermi_velocity_1e5_m_per_s": 2.52, "resistivity_times_mean_free_path_1e-16_ohm_m2": 21.4, "lowest_plasma_frequency_eV": 2.15, "highest_plasma_frequency_eV": 2.99, "resistivity_times_mean_free_path_along_best_axis_1e-16_ohm_m2": 16.5, "resistivity_times_mean_free_path_along_worst_axis_1e-16_ohm_m2": 25.7, "spin_polarisation_of_current_percent": 18}, "structure": {"cell": {"a": 9.776, "b": 5.188, "c": 6.702, "beta": 125.5}, "sites": [["La", "4i", 0.2801, 0, 0.8558], ["Co", "2a", 0, 0, 0], ["Co", "8j", 0.0772, 0.2505, 0.3789], ["B", "4i", 0.2238, 0, 0.3508], ["B", "4i", 0.4027, 0, 0.3605]], "relaxed_in": "r²SCAN", "starting_structure": "a calculated one from the Alexandria database"}, "ground_state": {"method": "r²SCAN", "program": "dft", "energy_above_hull_meV_per_atom": 127, "magnetic_order": "ferromagnetic", "kind_of_order_is_decided_in_this_method": false}, "notes_on_the_results": {"notes": ["The plasma frequency is 2.99 eV at 5° from a, 2.34 along b and 2.15 at 5° from the normal to the ab plane, with a root mean square of 2.52.", "The resistivity times λ is 16.5 × 10⁻¹⁶ Ω m² at 12° from a, 24.5 at 12° from the normal to the ab plane and 25.7 along b, with a harmonic mean of 21.4.", "The mean plasma frequency is 1.94 eV for the majority spin and 1.61 eV for the minority spin, which add in squares. In these sums the two spins have 0.18 and 0.30 states per eV and atom, with root-mean-square velocities of 3.13 and 2.06 × 10⁵ m/s. With one relaxation time, the current's spin polarisation is 18%, in favour of the majority spin.", "The remaining notes are on the crystal's structure and ground state.", "Another structure of this formula, one built by analogy with a form of La₂Rh₅B₄, in space group Fmmm, lies 82 meV per atom below the crystal.", "The magnetic order is undecided, since the lowest states are too close to rank with confidence."]}, "run_times": {"this_property": ["r²SCAN single point with band energies, 3 runs (11 atoms, 768 k-points, spin-polarised): from 25 s (bands at 160 k-points) to 92 s (bands at 320 k-points) on 16 vCPUs, summing to 2.5 min.", "BoltzTraP2, band interpolation and Boltzmann transport, 2 runs (11 atoms, 14 bands): 7 s (409 irreducible k-points) and 8 s (160 irreducible k-points) on 4 vCPUs (AMD EPYC).", "Together these used 40 vCPU-minutes."]}}